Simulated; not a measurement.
{"title": "PH₃(g) → PH₂* + H*, at the two atoms of one dimer (bare Si and bare Si) on Si₀.₂₅Ge₀.₇₅(001)-2×1", "sort": "dissociative adsorption", "process": "epitaxy on Si₀.₂₅Ge₀.₇₅ from the vapour, or its doping, pretreatment or contamination", "equation": "PH₃(g) → PH₂* + H*", "surface": "Si₀.₂₅Ge₀.₇₅(001)-2×1: rows of dimers, eight to a cell. It is clean. The site is the two atoms of one dimer (Si and Si), which are bare. In the equation, * marks a group on the surface.", "molecules": ["phosphine"], "series": [{"series": "dissociative adsorption, as the crystal changes (reaction: PH₃(g) → PH₂* + H*; face: (001)-2×1; cover of the other sites: none; site: the two atoms of one dimer)", "what_changes": "the crystal", "here": "Si₀.₂₅Ge₀.₇₅, at the two atoms of one dimer (bare Si and bare Si)"}, {"series": "dissociative adsorption, as the reaction changes (crystal: Si₀.₂₅Ge₀.₇₅; face: (001)-2×1; cover of the other sites: none; at the two atoms of one dimer (bare Si and bare Si))", "what_changes": "the reaction", "here": "PH₃(g) → PH₂* + H*"}, {"series": "dissociative adsorption, as the strain changes (reaction: PH₃(g) → PH₂* + H*; crystal: Si₀.₂₅Ge₀.₇₅; face: (001)-2×1; cover of the other sites: none; at the two atoms of one dimer (bare Si and bare Si))", "what_changes": "the strain", "here": "none"}], "method": {"slab": "The slab has 7 atomic layers, and was built at the weighted mean of the r²SCAN+rVV10 lattice constants of Si and Ge. Its atoms are in one fixed random arrangement, apart from the site's, and other arrangements would give other values. Its lowest two layers are held, as is the underside's ending of H. The top's reconstruction and cover were chosen, and weren't tested against others. For this record DFT relaxed all but the 64 held atoms of the slab's 144 (Ge₈₃Si₂₉H₃₂), in a periodic cell of 15.84 by 15.84 Å at 90° (2.51 nm²) that is 25 Å high.", "dft": "Plane-wave PAW DFT in our DFT code, with a cutoff of 510 eV (around which the plane waves fade out), the single k-point (0.25, 0.25), Gaussian smearing of 0.02 eV and a dipole correction. Each gas is one molecule in a box, at the same cutoff. Structures were converged on r²SCAN+rVV10's own forces, to 0.03 eV/Å unless a doubt says otherwise, by our optimiser, in which a learned potential only chooses the next point. Each energy is then a single point with a search for lower electronic states, magnetic ones included. The values in HSE06-D3(BJ), rev-vdW-DF2 and RPBE are such single points on r²SCAN+rVV10's structures, and not those methods' own minima or saddles. RPBE has no dispersion term, so can put a state that dispersion binds, as it does a large adsorbed molecule, far too high.", "search": "Paths were searched with the potential PET-MAD (PET-MAD-S 1.6, learned from r²SCAN without spin), with D3(BJ) added. From 2 choices of reacting atoms it relaxed 210 poses with the bonds half made, tried to climb from 20 of them to saddles, and drove the bonds from 20 other starts, and found 34 paths, repeats included. Some of those tries were on this slab with its other bare atoms of group IV capped by H, since the potential can let them catch the fragments. A saddle from there was only a first guess on the bare slab. 4 of the lowest paths were then tried in DFT. The record gives one that runs downhill from the gas if there is one, and otherwise the lowest, preferring those without side reactions. Each saddle has a negative curvature in DFT, and was followed down on both sides. A lower path, or another reaction altogether, may exist. Any barrier between the gas and the path's start wasn't searched for in DFT.", "zero_point_terms": "They are harmonic, from the vibrations of 10 atoms at and around the reacting bonds, with all the others held. Each is for r²SCAN+rVV10's own states, and needn't suit a method whose value is between others. ", "warnings": "The optimiser's points go through the program's interface for dynamics, which can warn of a trajectory's energy whenever the search jumps to an unrelated structure. A real change of electronic state at a given structure shows against its single point, and is then listed as a doubt."}, "known_errors": ["This sort of step missed our check against measurements. Against 3 measured activation energies of hydrides' and HCl's sticking on Si(001) and Ge(001), with zero-point terms added and the lowest of our mechanisms for each, r²SCAN+rVV10 was off by 0.33 eV on average (98% of their mean size), and too low in each. On the same structures the error was 0.26 eV (77%) in HSE06-D3(BJ), 0.21 eV (62%) in rev-vdW-DF2, 0.19 eV (57%) in RPBE. An apparent activation energy of sticking is only a rough measure of the saddle's energy from the gas.", "In 94 random steps of this kind, a second search with two to four times the tries found a path more than 0.1 eV lower, or one with no barrier, in 6, where barriers averaged 1.0 eV. Six slower ones hadn't ended, and neither search can find a mechanism that wasn't among its routes.", "On our structures, mostly of non-metals, VASP's single points repeated 133 of r²SCAN+rVV10's barriers to 0.008 eV on average (1% of their mean size), and 159 reaction energies to 0.012 eV (1%). A finer k-mesh moved such values by under 0.01 eV on average (under 1%), and by 0.17 eV at most.", "Energies are electronic ones, extrapolated to no smearing, with no zero-point, thermal or entropy terms and no spin–orbit coupling. They hold for this slab and coverage, and the slab's size wasn't varied for this case."], "doubts": ["Some of these results are doubtful; see the notes after them."], "reacting_bonds": {"site_and_mechanism": "PH₂ goes to a surface Si atom and H to the other", "bonds_to_form": ["P145–Si11", "H146–Si12"], "bonds_to_break": ["P145–H146"]}, "outcome": "One saddle was found on the path.", "values": [{"quantity": "barrier", "definition": "The energy of the saddle less that of the adsorbed complex. The path itself starts 0.12 eV above the latter, and no barrier between those two was calculated.", "eV": {"r²SCAN+rVV10": 0.79, "HSE06-D3(BJ)": 0.84, "rev-vdW-DF2": 0.76, "RPBE": 0.72}, "agreement": "The slab's 3 methods with dispersion span 0.08 eV, or 10% of r²SCAN+rVV10's value.", "zero_point_term_to_add_eV": {"r²SCAN+rVV10": -0.1}}, {"quantity": "saddle's energy from the gas", "definition": "The energy of the saddle less that of the reactants apart. It's negative where the saddle lies below the gas's level.", "eV": {"r²SCAN+rVV10": -0.53, "HSE06-D3(BJ)": -0.56, "rev-vdW-DF2": -0.35, "RPBE": 0.03}, "agreement": "The slab's 3 methods with dispersion agree on the sign, and span 0.21 eV, or 40% of r²SCAN+rVV10's value.", "zero_point_term_to_add_eV": {"r²SCAN+rVV10": 0.0}}, {"quantity": "reverse barrier", "definition": "The energy of the saddle less that of the path's end.", "eV": {"r²SCAN+rVV10": 1.79, "HSE06-D3(BJ)": 1.78, "rev-vdW-DF2": 1.68, "RPBE": 1.7}, "agreement": "The slab's 3 methods with dispersion span 0.11 eV, or 6% of r²SCAN+rVV10's value.", "zero_point_term_to_add_eV": {"r²SCAN+rVV10": -0.06}}, {"quantity": "adsorption energy", "definition": "The energy of the adsorbed complex less that of the reactants apart. It's negative where the gas binds, before it reacts. Only places near the reacting sites were searched.", "eV": {"r²SCAN+rVV10": -1.32, "HSE06-D3(BJ)": -1.4, "rev-vdW-DF2": -1.11, "RPBE": -0.69}, "agreement": "The slab's 3 methods with dispersion agree on the sign, and span 0.29 eV, or 22% of r²SCAN+rVV10's value. RPBE, without dispersion, has the same sign as r²SCAN+rVV10.", "zero_point_term_to_add_eV": {"r²SCAN+rVV10": 0.09}}, {"quantity": "reaction energy", "definition": "The energy of the path's end less that of the reactants apart. It's negative where the step releases energy. The product is the minimum in which this path ends, and may not be the lowest.", "eV": {"r²SCAN+rVV10": -2.33, "HSE06-D3(BJ)": -2.34, "rev-vdW-DF2": -2.02, "RPBE": -1.67}, "agreement": "The slab's 3 methods with dispersion agree on the sign, and span 0.32 eV, or 14% of r²SCAN+rVV10's value. RPBE, without dispersion, has the same sign as r²SCAN+rVV10.", "zero_point_term_to_add_eV": {"r²SCAN+rVV10": 0.06}}], "rate_constants": {"about": "log₁₀ of rates in s⁻¹ over one saddle at one site, by harmonic transition-state theory. Each takes its method's energies, and r²SCAN+rVV10's quantum vibrations of the atoms that the zero-point terms cover, with those under 50 cm⁻¹ raised to that. The spread is that of the methods with dispersion. It isn't the whole error, since tunnelling, other paths, anharmonic motion and the other atoms' entropy are left out. None is given where a barrier is too low for the theory, or from a molecule that the method binds by under 3kT. They haven't been checked against measurements, and aren't rates of growth or etching.", "tables": [{"of": "From the gas over the saddle. It's for a free site and an ideal gas at 1 Torr, and holds while adsorbed molecules mostly desorb again. None is given where they would mostly fill the site.", "rates": [{"celsius": 400, "log10_per_second": {"r²SCAN+rVV10": null, "HSE06-D3(BJ)": null, "rev-vdW-DF2": 4.5, "RPBE": 1.7}}, {"celsius": 500, "log10_per_second": {"r²SCAN+rVV10": null, "HSE06-D3(BJ)": null, "rev-vdW-DF2": 4.3, "RPBE": 1.8}}]}, {"of": "From the adsorbed complex over the saddle. The molecule can desorb instead, so this doesn't rank gases by how readily they react. ", "rates": [{"celsius": 300, "log10_per_second": {"r²SCAN+rVV10": 6.1, "HSE06-D3(BJ)": 5.6, "rev-vdW-DF2": 6.3, "RPBE": 6.6}, "spread_in_decades": 0.7}, {"celsius": 400, "log10_per_second": {"r²SCAN+rVV10": 7.0, "HSE06-D3(BJ)": 6.6, "rev-vdW-DF2": 7.1, "RPBE": 7.5}, "spread_in_decades": 0.5}, {"celsius": 500, "log10_per_second": {"r²SCAN+rVV10": 7.7, "HSE06-D3(BJ)": 7.3, "rev-vdW-DF2": 7.8, "RPBE": 8.1}, "spread_in_decades": 0.5}]}, {"of": "Backwards from the path's end over the saddle.", "rates": [{"celsius": 300, "log10_per_second": {"r²SCAN+rVV10": -2.6, "HSE06-D3(BJ)": -2.4, "rev-vdW-DF2": -1.5, "RPBE": -1.7}, "spread_in_decades": 1.1}, {"celsius": 400, "log10_per_second": {"r²SCAN+rVV10": -0.3, "HSE06-D3(BJ)": -0.2, "rev-vdW-DF2": 0.6, "RPBE": 0.4}, "spread_in_decades": 0.9}, {"celsius": 500, "log10_per_second": {"r²SCAN+rVV10": 1.4, "HSE06-D3(BJ)": 1.5, "rev-vdW-DF2": 2.2, "RPBE": 2.1}, "spread_in_decades": 0.8}]}]}, "notes": ["HSE06-D3(BJ)'s values are less sure, since the program warned of the surface before the step and the saddle (dispersion reference change)."], "states": {"about": "All of these are r²SCAN+rVV10's, unless a key names another method. An atom's number is its place in the cell, and a bonded neighbour is any atom within about 1.3 times the sum of the covalent radii, which at a saddle can be a mere contact. Energies count from the surface before the step, with any arriving gas far away. An imaginary wavenumber is from DFT's curvature along a direction that the optimiser's model gave, so its size is a lower limit. Stiff vibrations are the harmonic ones above 1300 cm⁻¹, of the atoms around the reacting bonds alone. Bader's charges are left out where their basins were doubtful, and on a slab with covalent bonds between like atoms, where their signs can mislead. Löwdin's are on another scale, and are too positive by the electrons that their orbitals miss, as their mean shows. A slab's gap and edges are those of the whole thin slab at its k-points, surface states and underside included, so they aren't the material's own. Those points omit Γ, so they can overstate even the slab's gap, and serve only to compare states. Where a molecule has no bound empty level, its LUMO is a state of its box. The dipole is the whole cell's, and is positive where its positive end is on top.", "in_order": [{"state": "the surface before the step", "is": "a minimum", "bonded_neighbours_Å": {"Si11": "Si12 2.33, Ge23 2.38, Ge27 2.40", "Si12": "Si11 2.33, Ge24 2.43, Ge28 2.43"}, "loewdin_charges_e": {"Si11": 0.25, "Si12": -0.07, "mean of all atoms": 0.03}, "gap_eV": {"r²SCAN+rVV10": 0.64, "HSE06-D3(BJ)": 1.0}, "band_edges_from_the_vacuum_eV": {"r²SCAN+rVV10": {"highest_filled": -5.18, "lowest_empty": -4.54}, "HSE06-D3(BJ)": {"highest_filled": -5.29, "lowest_empty": -4.29}}, "dipole_e_Å": -0.2}, {"state": "the arriving gas", "is": "a molecule of PH₃", "lengths_Å": {"P145–H146": 1.42}, "stiff_vibrations_per_cm": [2395, 2403, 2405], "bonded_neighbours_Å": {"P145": "H146 1.42, H147 1.42, H148 1.42", "H146": "P145 1.42"}, "loewdin_charges_e": {"P145": 0.06, "H146": 0.04, "mean of all atoms": 0.05}, "homo_lumo_gap_eV": {"r²SCAN+rVV10": 6.77, "HSE06-D3(BJ)": 6.92}}, {"state": "the adsorbed complex", "is": "a minimum off the path, the lowest that was found with the gas whole, which may lie at another site", "energy_eV": -1.32, "lengths_Å": {"P145–H146": 1.41, "P145–Si15": 2.28, "P145–Ge27": 3.66}, "stiff_vibrations_per_cm": [2434, 2454, 2462], "bonded_neighbours_Å": {"Si15": "P145 2.28, Si31 2.37, Ge27 2.42, Ge16 2.52", "Ge27": "Si43 2.39, Si15 2.42, Si11 2.45, Ge42 2.47", "P145": "H147 1.41, H146 1.41, H148 1.41, Si15 2.28", "H146": "P145 1.41"}, "loewdin_charges_e": {"Si15": 0.1, "Ge27": -0.05, "P145": 0.48, "H146": 0.08, "mean of all atoms": 0.03}, "gap_eV": {"r²SCAN+rVV10": 0.66, "HSE06-D3(BJ)": 1.02}, "dipole_e_Å": 0.32, "other_bonds_since_the_reactants": "Si15–P145 formed"}, {"state": "the path's start", "is": "a minimum", "energy_eV": -1.2, "lengths_Å": {"P145–Si11": 2.29, "H146–Si12": 3.99, "P145–H146": 1.41}}, {"state": "the saddle", "is": "a saddle", "energy_eV": -0.53, "lengths_Å": {"P145–Si11": 2.28, "H146–Si12": 2.05, "P145–H146": 1.57}, "angles_deg": {"H146–P145–Si11": 88, "P145–H146–Si12": 114}, "imaginary_wavenumber_per_cm": 893, "stiff_vibrations_per_cm": [1497, 2301, 2441], "bonded_neighbours_Å": {"Si11": "P145 2.28, Ge23 2.41, Ge27 2.41, Si12 2.42", "Si12": "Ge28 2.42, Ge24 2.43, Si11 2.42", "P145": "H147 1.41, H148 1.43, H146 1.57, Si11 2.28", "H146": "P145 1.57"}, "loewdin_charges_e": {"Si11": 0.12, "Si12": -0.08, "P145": 0.29, "H146": 0.06, "mean of all atoms": 0.03}, "gap_eV": {"r²SCAN+rVV10": 0.67, "HSE06-D3(BJ)": 1.03}, "dipole_e_Å": 0.18}, {"state": "the path's end", "is": "a minimum", "energy_eV": -2.33, "lengths_Å": {"P145–Si11": 2.27, "H146–Si12": 1.49, "P145–H146": 3.71}, "stiff_vibrations_per_cm": [2162, 2352, 2361], "bonded_neighbours_Å": {"Si11": "P145 2.27, Si12 2.40, Ge23 2.42, Ge27 2.43", "Si12": "H146 1.49, Ge28 2.40, Ge24 2.41, Si11 2.40", "P145": "H147 1.42, H148 1.42, Si11 2.27", "H146": "Si12 1.49"}, "loewdin_charges_e": {"Si11": 0.18, "Si12": 0.21, "P145": -0.01, "H146": -0.04, "mean of all atoms": 0.03}, "gap_eV": {"r²SCAN+rVV10": 0.71, "HSE06-D3(BJ)": 1.07}, "dipole_e_Å": -0.17}]}, "structures": {"about": "Positions in Å of the reacting groups and the atoms that hold them, with the vacuum along +z. The slab is periodic in its plane, so two bonded atoms may be printed a cell apart. The minima and saddles are r²SCAN+rVV10's.", "the path's start": "Si11 8.86 7.96 15.01; Si12 11.21 7.97 15.62; Ge23 8.06 5.86 14.09; Ge24 11.80 6.12 14.12; Ge27 8.08 10.03 13.98; Ge28 11.74 9.76 14.04; P145 7.84 8.05 17.05; H146 8.11 6.99 17.94; H147 8.13 9.18 17.84; H148 6.43 8.06 17.03", "the saddle": "Si11 8.73 7.96 15.05; Si12 11.12 7.96 15.43; Ge23 8.04 5.85 14.12; Ge24 11.81 6.06 14.09; Ge27 8.07 10.03 14.02; Ge28 11.77 9.82 14.02; P145 8.73 7.93 17.33; H146 10.27 7.63 17.27; H147 8.80 9.27 17.75; H148 7.61 7.47 18.09", "the path's end": "Si11 8.64 7.97 15.25; Si12 11.05 7.95 15.25; Ge23 8.06 5.90 14.12; Ge24 11.81 6.00 14.07; Ge27 8.08 9.98 14.02; Ge28 11.76 9.86 13.98; P145 7.97 7.86 17.41; H146 11.60 7.99 16.64; H147 8.16 9.26 17.65; H148 6.59 8.02 17.10"}, "notes_on_the_results": {"doubts": ["A bare Si–Ge dimer tilts the other way in one of the two states of the barrier and the adsorption energy. "]}, "run_times": ["relaxations with the learned potential PET-MAD and D3(BJ) (144 atoms): 37 s on 8 vCPUs (AMD EPYC).", "r²SCAN+rVV10 relaxation in our DFT code, with the learned potential PET-MAD choosing the steps, 8 runs (144 to 148 atoms): 95 to 295 s each on 16 vCPUs (AMD EPYC, Intel Xeon).", "r²SCAN+rVV10 single point in our DFT code, with a search for lower electronic states, 11 runs (144 to 148 atoms): 313 to 650 s each on 16 vCPUs (AMD EPYC, Intel Xeon).", "search for the step's paths with the learned potential PET-MAD and D3(BJ), 2 runs (148 to 162 atoms): 2,900 to 5,085 s each on 16 vCPUs (AMD EPYC, Intel Xeon).", "r²SCAN+rVV10 relaxation of a molecule in our DFT code, with the learned potential PET-MAD choosing the steps, 2 runs (4 atoms): 12 to 22 s each on 8 vCPUs (AMD EPYC).", "r²SCAN+rVV10 single point of a molecule in our DFT code, with a search for lower electronic states (4 atoms): 16 s on 8 vCPUs (AMD EPYC).", "r²SCAN+rVV10 search for saddles and their ends in our DFT code, with the learned potential PET-MAD choosing the steps (148 atoms): 1,940 s on 16 vCPUs (AMD EPYC).", "rev-vdW-DF2 single point of a molecule in our DFT code, with a search for lower electronic states (4 atoms): 9 s on 8 vCPUs (AMD EPYC).", "RPBE single point of a molecule in our DFT code, with a search for lower electronic states (4 atoms): 6 s on 8 vCPUs (AMD EPYC).", "HSE06-D3(BJ) single point of a molecule in our DFT code, with a search for lower electronic states (4 atoms): 10 s on 8 vCPUs (AMD EPYC).", "rev-vdW-DF2 single point in our DFT code, with a search for lower electronic states (144 atoms): 201 s on 16 vCPUs (AMD EPYC).", "RPBE single point in our DFT code, with a search for lower electronic states (144 atoms): 205 s on 16 vCPUs (AMD EPYC).", "HSE06-D3(BJ) single point in our DFT code, with a search for lower electronic states (144 atoms): 32 s on one H200.", "rev-vdW-DF2 single points on 3 structures in our DFT code, with a search for lower electronic states (148 atoms): 713 s on 16 vCPUs (Intel Xeon).", "RPBE single points on 3 structures in our DFT code, with a search for lower electronic states (148 atoms): 557 s on 16 vCPUs (Intel Xeon).", "HSE06-D3(BJ) single points on 3 structures in our DFT code, with a search for lower electronic states (148 atoms): 104 s on one H100.", "r²SCAN+rVV10 force constants by finite differences in our DFT code, 4 runs (144 to 148 atoms): 1,011 to 2,034 s each on 16 vCPUs (AMD EPYC, Intel Xeon).", "r²SCAN+rVV10 force constants by finite differences in our DFT code (4 atoms): 36 s on 8 vCPUs (AMD EPYC)."]}